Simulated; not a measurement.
{"formula": "TlMnF4·H2O", "space_group": "C2/c", "property": "electric field gradients and quadrupole couplings", "method": {"name": "r²SCAN+U (U = 1.7 eV on Mn)", "program": "dft", "known_error": "In our tests on 74 crystals, none a known magnet or with a U, 83 quadrupole couplings lay typically 10% from the measured ones, but small ones can be far off, and in four salts with nearly degenerate d orbitals Fe's Mössbauer splittings were mostly 1.6 to 3 times too large."}, "notes": ["The gradients are for atoms at rest. Vzz is the tensor's principal value of largest size. A coupling is the size of eQVzz/h, for the isotope's tabulated quadrupole moment Q (Stone, IAEA, INDC(NDS)-0833, 2021). A site's number counts its element's sites in the structure's order.", "Spin–orbit coupling is left out, which can move the gradients at and beside Tl. In our tests it moved some heavy elements' by next to nothing, and Bi's in Bi₂Se₃ by over half.", "We haven't compared a gradient at Tl with measurement, so the known error doesn't cover it.", "The gradients are those of the magnetic state, whose order, uneven filling of the orbitals or slight distortion can give a site a gradient or an asymmetry that the structure's symmetry forbids. Where it makes a site's atoms differ, the largest is given. An NQR line leaves out the hyperfine field of that order, which would split it.", "Our tests had no ²H. Where water or a CH₃, NH₃ or NH₄ group turns, a measured coupling is an average, and can be far smaller.", "The remaining notes are on the crystal's structure and ground state.", "In our tests on five chlorides and bromides, the gap in r²SCAN with a U was up to 1.5 eV too narrow. We have tested no fluoride, whose gap may be several eV too narrow.", "r²SCAN+U can choose the wrong magnetic order, or give one to a crystal that really has none."], "caution": "Some of these results are doubtful; see the notes after them.", "structure": {"cell": {"a": 13.626, "b": 6.6, "c": 10.361, "beta": 102.4}, "sites": [["Tl", "8f", 0.0812, 0.2366, 0.4347], ["Mn", "4c", 0.25, 0.25, 0], ["Mn", "4e", 0, 0.744, 0.25], ["O", "8f", 0.2343, 0.3153, 0.2003], ["H", "8f", 0.1794, 0.4103, 0.2006], ["H", "8f", 0.2059, 0.1205, 0.7468], ["F", "8f", 0.0713, 0.4543, 0.6824], ["F", "8f", 0.0746, 0.0586, 0.6873], ["F", "8f", 0.1052, 0.2453, 0.9384], ["F", "8f", 0.2499, 0.4789, 0.4671]], "relaxed_in": "r²SCAN+U (U = 1.7 eV on Mn)", "starting_structure": "a calculated one from the Materials Project"}, "values": {"sites": {"Tl": {"Vzz_1e21_V_per_m2": 4.27, "asymmetry": 0.97}, "Mn1": {"Vzz_1e21_V_per_m2": 5.74, "asymmetry": 0.77, "Vzz_axis": "towards a neighbouring F", "isotope": "55Mn", "quadrupole_coupling_size_MHz": 45.8, "highest_NQR_line_MHz": 12.6}, "Mn2": {"Vzz_1e21_V_per_m2": -3.76, "asymmetry": 0.07, "Vzz_axis": "at 88° to its shortest bond (to F)", "isotope": "55Mn", "quadrupole_coupling_size_MHz": 30.0, "highest_NQR_line_MHz": 8.99}, "O": {"Vzz_1e21_V_per_m2": -12.9, "asymmetry": 0.78, "isotope": "17O", "quadrupole_coupling_size_MHz": 8.0, "highest_NQR_line_MHz": 2.19}, "H1": {"Vzz_1e21_V_per_m2": 3.55, "asymmetry": 0.1, "isotope": "2H", "quadrupole_coupling_size_MHz": 0.245, "highest_NQR_line_MHz": 0.19}, "H2": {"Vzz_1e21_V_per_m2": 3.67, "asymmetry": 0.11, "isotope": "2H", "quadrupole_coupling_size_MHz": 0.254, "highest_NQR_line_MHz": 0.197}, "F1": {"Vzz_1e21_V_per_m2": 9.79, "asymmetry": 0.16}, "F2": {"Vzz_1e21_V_per_m2": 8.63, "asymmetry": 0.15}, "F3": {"Vzz_1e21_V_per_m2": 8.64, "asymmetry": 0.34}, "F4": {"Vzz_1e21_V_per_m2": 10.6, "asymmetry": 0.17}}}, "ground_state": {"method": "r²SCAN+U", "program": "dft", "energy_above_hull_meV_per_atom": 0, "magnetic_order": "ferrimagnetic"}, "notes_on_the_results": {"notes": ["By Löwdin's projections, Mn1's d orbitals hold 4.88 electrons, and dxy + dx²−y² − (dxz + dyz)/2 − dz² is +0.47, with z along the axis of Vzz; Mn2's d orbitals hold 4.88 electrons, and dxy + dx²−y² − (dxz + dyz)/2 − dz² is −0.50, with z along the axis of Vzz. These counts move charge from anions to cations, so they compare only between sites with like neighbours, and to about 0.03 electron. A positive imbalance makes Vzz more positive, but uneven p orbitals, which aren't counted, often outweigh it.", "Where the asymmetry is near 1, Vzz's sign and axis say little.", "The remaining notes are on the crystal's structure and ground state.", "Its opposed Mn moments are equal, as in an antiferromagnet, and it counts as ferrimagnetic only because no symmetry relates their sites.", "The electrons with a U may settle in several states, and this is the lowest that a search found in this cell."]}, "run_times": {"this_property": ["r²SCAN+U single point with electric field gradients (36 atoms, 108 k-points, spin-polarised): 59 s on 16 vCPUs (AMD EPYC).", "r²SCAN+U single point (36 atoms, 108 k-points, spin-polarised): 67 s on 16 vCPUs (AMD EPYC).", "Together these used 34 vCPU-minutes."]}}